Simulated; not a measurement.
{"formula": "Ti2Al0.5In0.5C", "space_group": "P6_3/mmc", "property": "random alloy", "of": {"alloy": "Ti2Al1-xInxC", "x": 0.5}, "method": {"name": "r²SCAN on a special quasirandom cell of 64 atoms, at 0 K and without the entropy of mixing", "program": "The DFT code, and icet 4.0 for the arrangement", "known_error": "We have no test on such alloys, and in our tests on six alloys of two metals, the mixing energy missed the measured or fitted one by 17 meV per atom on average, and by 48 in Cu–Au."}, "notes": ["Neither end member was found to have moments, and the cell was calculated without spin.", "The distances are means over each shared site's 12 nearest atoms.", "Our list of phases has no other structure of this formula, so none was compared."], "values": {"mixing_energy_meV_per_atom": 4.7, "interaction_parameter_eV_per_shared_site": 0.075, "formation_energy_eV_per_atom": -0.788, "density_g_per_cm3": 5.14, "volume_Å3_per_atom": 14.44, "volume_above_vegards_law_percent": 0.0, "mean_nearest_neighbour_distances_Å": {"Ti–Al": 2.95, "Ti–In": 2.97, "Al–Al": 3.03, "Al–In": 3.1, "In–In": 3.14}}, "structure": {"cell": {"a": 3.093, "c": 13.942}, "sites": [["Ti", "4f", "1/3", "2/3", 0.5808], [{"Al": 0.5, "In": 0.5}, "2c", "1/3", "2/3", 0.25], ["C", "2a", 0, 0, 0]], "relaxed_in": "r²SCAN", "starting_structure": "one between the relaxed Ti2AlC and Ti2InC, both begun in the structure of Ti2AlC, which is a calculated one from the Materials Project"}, "ground_state": {"method": "r²SCAN", "program": "dft", "energy_above_hull_meV_per_atom": 5}, "notes_on_the_results": {"notes": ["The mixing energy takes the end members on the cell's own k-points, and would be 4.5 meV per atom with them on their usual meshes. In our tests on small cells of metals, the k-points left errors of up to 4 meV per atom in the mixing energy.", "The structure is the supercell's average, in Ti2AlC's symmetry, and the atoms lie up to 0.09 Å from its sites. A learned potential took the relaxation's first steps, and DFT finished it.", "The formation energy is relative to ω-Ti (lower in r²SCAN than its usual form), fcc Al, tetragonal In and graphite."]}, "run_times": {"this_property": ["r²SCAN single point, 10 runs (8 atoms): from 7 s (432 k-points, light settings) to 37 s (363 k-points, spin-polarised, light settings) on 4 vCPUs, summing to 3.0 min.", "r²SCAN single point, 3 runs: from 26 s (8 atoms, 864 k-points) to 11 min (64 atoms, 108 k-points) on 16 vCPUs (AMD EPYC), summing to 12 min.", "r²SCAN relaxation, 2 runs (8 atoms, 432 k-points, 5 steps): 30 to 37 s each on 4 vCPUs.", "r²SCAN relaxation (64 atoms, 60 k-points, 4 steps): 23 min on 16 vCPUs (AMD EPYC).", "r²SCAN single point with band energies, 2 runs (8 atoms, 507 k-points, bands at 164 k-points): 8 to 15 s each on 4 vCPUs.", "The learned potential PET-MAD, first guess at the structure, which DFT may not use (8 atoms): 12 s on 4 vCPUs (AMD EPYC).", "The learned potential PET-MAD, relaxations of the shaken end members, with the choice of their supercell (64 atoms): 43 s on 4 vCPUs (AMD EPYC).", "icet and the learned potential PET-MAD, search for a special quasirandom structure, and its relaxation to start DFT from (64 atoms): 33 s on 4 vCPUs (AMD EPYC).", "Together these used 9.7 vCPU-hours.", "Its runs, timed or not, include those on its pure end members."]}}